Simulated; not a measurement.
{"formula": "Hg2GeSiAs4", "space_group": "I-4", "property": "doping limits", "method": {"name": "r²SCAN+rVV10 supercells of the charged native defects, at one k-point, corrected for their size, and set against HSE06's band edges", "program": "VASP 6.6.1, with our DFT code for the band edges and the permittivity, and pydefect 0.10.1 for the correction", "known_error": "Where two crystals' limits differed by 0.75 eV or more, the one with the lower value had reached the higher measured carrier density in 26 of 26 p-type pairs, mostly against three oxides, and 36 of 47 n-type ones, and in wide gaps the limits can be too hopeful by 0.7 eV or more."}, "notes": ["A limit is the Fermi level at which the first of these native defects costs nothing, and says nothing of whether a dopant dissolves or is shallow."], "caution": "The crystal's structure or ground state is in some doubt; see the notes after the results.", "values": {"host_band_gap_eV": 0.09, "p_type_limit_above_valence_band_eV": -0.22, "n_type_limit_below_conduction_band_eV": -0.48, "growth_for_these_limits": "the best for each doping"}, "structure": {"cell": {"a": 5.916, "c": 11.156}, "sites": [["Hg", "2a", 0, 0, 0], ["Hg", "2c", 0, 0.5, 0.25], ["Ge", "2b", 0, 0, 0.5], ["Si", "2d", 0, 0.5, 0.75], ["As", "8g", 0.2171, 0.2558, 0.6277]], "relaxed_in": "r²SCAN+rVV10", "starting_structure": "a calculated one from the Open Quantum Materials Database"}, "ground_state": {"method": "r²SCAN+rVV10", "program": "our DFT code", "energy_above_hull_meV_per_atom": 47, "magnetic_order": "none"}, "notes_on_the_results": {"notes": ["The limits are from vacancies of Hg, Ge, Si and As; the vacancy of a whole SiAs₄ ion; interstitial Hg, Ge, Si and As; the antisites As on Hg, As on Si, As on Ge, Hg on As, Si on Hg, Ge on Hg, Hg on Ge, Si on As, Ge on As and Ge on Si. Net charges are in brackets, with any spin. With its electrons paired, each is taken at its usual charges, or, if it has none, at growing charges of both signs, up to one that is too great for it, and beyond 4 only as far as its ions' full charges lead. Unpaired electrons are tried where one of those states has a level for them. A listed state needn't be the defect's stable one anywhere in the gap, and at a high charge may include carriers that the host traps beside it. No molecular ion was calculated as an interstitial. The supercell has 48 atoms, and its images lie 10.9 Å apart. There, at one mean-value k-point, away from Γ, VASP relaxed 93 defect structures with PBEsol, and then, with r²SCAN+rVV10, each defect's best at each charge that it held. A relaxation stops, often at its first step in the second functional, once it is predicted to gain under 4 meV more in the first or 8 meV in the second, and that gain is counted. One that runs out of steps may have up to 50 meV left. The size correction (after Kumagai and Oba) uses a static permittivity of 24, from our DFT code's perturbation theory with r²SCAN. That functional gives this crystal next to no gap, so the permittivity is a rough one, from a coarse k-mesh that avoids the points of high symmetry.", "Aligned by the mean electrostatic potential, HSE06's valence-band top lies 0.12 eV below r²SCAN+rVV10's, and its conduction-band bottom 0.05 eV below r²SCAN+rVV10's, whose gap is 0.02 eV with the supercell's settings. Since its bands meet or nearly do, r²SCAN+rVV10's edges needn't be the same states as HSE06's, so whatever rests on them is rough. Spin–orbit coupling is left out, and may narrow that gap by up to a few tenths of an eV. The chemical potentials are bounded by the crystal's competing phases, calculated in our DFT code with r²SCAN+rVV10 at 0 K. Any lower form of its own formula is ignored. These energies put the crystal 47 meV per atom above its competing phases of other formulas, so it is taken as level with them, which narrows the chemical potentials' range or fixes them.", "p-type limit: −0.22 eV, counted from the valence-band top into the gap, and so inside the band. Only with the Fermi level there would Ge on Hg (2+) cost nothing. By HSE06's edges that is too near the edge to tell whether p-type doping is hindered. This is with chemical potentials, counted from the elements at 0 K, of 0.00 eV for Hg, −0.18 eV for Ge, −0.31 eV for Si and 0.00 eV for As, in equilibrium with elemental As, elemental Hg, solid GeAs₂ from the Materials Project and solid SiAs₂ from the Materials Project.", "In that growth, with the Fermi level at the valence-band top, the formation energies, in the order in which the donors would pin it, are 0.44 eV for Ge on Hg (2+), 0.62 eV for Si on Hg (2+), 0.39 eV for As on Ge (+), 0.42 eV for As on Si (+), 1.55 eV for Hg on As (3+), 1.71 eV for As on Hg (3+), 1.15 eV for Hg on As (2+, spin 1/2), 1.25 eV for As on Hg (2+, spin 1/2), 2.86 eV for interstitial Si (4+), 3.09 eV for interstitial Ge (4+), 0.80 eV for Ge on Hg (+, spin 1/2), 2.45 eV for interstitial As (3+), 0.85 eV for Hg on As (+), 2.60 eV for the As vacancy (3+), 2.68 eV for interstitial Ge (3+, spin 1/2), 2.91 eV for interstitial Si (3+, spin 1/2), 0.98 eV for As on Hg (+), 2.02 eV for interstitial Hg (2+), 8.16 eV for the SiAs₄ vacancy (8+), 6.23 eV for the SiAs₄ vacancy (6+), 1.09 eV for Si on Hg (+, spin 1/2), 2.21 eV for interstitial As (2+, spin 1/2), 2.22 eV for interstitial Ge (2+), 5.11 eV for the SiAs₄ vacancy (4+), 2.68 eV for interstitial Si (2+), 1.74 eV for the As vacancy (+), 1.89 eV for interstitial As (+), 4.08 eV for the SiAs₄ vacancy (2+), 2.46 eV for interstitial Hg (+, spin 1/2), 2.86 eV for interstitial Ge (+, spin 1/2) and 3.23 eV for interstitial Si (+, spin 1/2). Where a defect costs more at a greater charge, by these energies it never takes that charge with the Fermi level in the gap. Ge on Hg (2+) has 4 As at 2.52 Å, where Hg had 4 As at 2.63 Å.", "n-type limit: −0.48 eV, counted from the conduction-band bottom into the gap, and so inside the band. Only with the Fermi level there would the Hg vacancy (2−) cost nothing. This is in the same growth.", "In that growth, with the Fermi level at the conduction-band bottom, the formation energies, in the order in which the acceptors would pin it, are 0.97 eV for the Hg vacancy (2−), 1.45 eV for Hg on Ge (2−), 2.91 eV for the Si vacancy (4−), 2.95 eV for the Ge vacancy (4−), 2.53 eV for the Si vacancy (3−, spin 1/2), 2.62 eV for the Ge vacancy (3−, spin 1/2), 2.98 eV for the As vacancy (3−), 4.16 eV for the As vacancy (4−, spin 1/2), 1.05 eV for Ge on As (−), 1.19 eV for Si on As (−), 3.75 eV for Hg on As (3−), 1.34 eV for Hg on Ge (−, spin 1/2), 2.78 eV for Hg on As (2−, spin 1/2), 4.43 eV for interstitial As (3−), 1.86 eV for Hg on As (−), 3.76 eV for interstitial As (2−, spin 1/2), 2.12 eV for the As vacancy (−) and 2.82 eV for interstitial As (−). Where a defect costs more at a greater charge, by these energies it never takes that charge with the Fermi level in the gap. For a lower form of interstitial As (−) there is only a rough estimate from PBEsol, by which it would pin the Fermi level later. Around the Hg vacancy (2−), its 4 nearest As (at first 2.64 Å away) move about 0.35 Å inwards.", "The As vacancy (2+), the SiAs₄ vacancy (7+), the SiAs₄ vacancy (5+), the SiAs₄ vacancy (3+), the SiAs₄ vacancy (+), Hg on As (5+) and Hg on As (4+) are left out, since each doesn't hold that charge here, and takes electrons from the valence band or from distant atoms. The As vacancy (2−), Ge on Si (2−) and Ge on Si (−) are left out, since each doesn't hold that charge here, and gives electrons to the conduction band or to distant atoms. Whether a defect holds a charge was tested only in PBEsol or r²SCAN, so a state that is left out might be held with the Fermi level between r²SCAN's band edge and HSE06's. The p-type limit lies beyond r²SCAN's own band edge, so such a state could pin the Fermi level sooner. A hole or an electron in a wide orbital that is made of a band's own states is taken to move with that band's edge from r²SCAN to HSE06. The formation energies above include that change, which is 0.24 eV for the SiAs₄ vacancy (8+), 0.24 eV for the SiAs₄ vacancy (6+), 0.24 eV for the SiAs₄ vacancy (4+), 0.12 eV for interstitial As (2+, spin 1/2), 0.12 eV for interstitial Si (3+, spin 1/2), 0.24 eV for interstitial Ge (4+), 0.12 eV for interstitial Ge (3+, spin 1/2), −0.05 eV for interstitial Ge (+, spin 1/2), 0.24 eV for As on Hg (3+), 0.12 eV for As on Hg (2+, spin 1/2), 0.24 eV for Hg on As (3+), 0.12 eV for Hg on As (2+, spin 1/2), 0.12 eV for the Si vacancy (3−, spin 1/2), 0.12 eV for the Ge vacancy (3−, spin 1/2), −0.09 eV for Hg on As (3−), −0.05 eV for Hg on As (2−, spin 1/2) and 0.12 eV for Hg on Ge (−, spin 1/2).", "The remaining notes are on the crystal's structure and ground state.", "The ground state's bands, in r²SCAN+rVV10, touch or overlap only slightly, and that functional can close a real gap."]}, "run_times": {"this_property": ["Our DFT code, r²SCAN single point, 2 runs (8 atoms): 8 s (4×4×4 k-mesh) and 14 s (200 k-points) on 4 vCPUs (AMD EPYC).", "Our DFT code, r²SCAN single point with band energies, 5 runs (8 atoms): from 7 s (5×5×5 k-mesh, bands at 4 k-points) to 30 s (128 k-points, bands at 98 k-points) on 4 vCPUs (AMD EPYC), summing to 80 s.", "Our DFT code, r²SCAN single point with band energies (8 atoms, 128 k-points, bands at 545 k-points): 30 s on 16 vCPUs (AMD EPYC).", "Our DFT code, HSE06 single point with band energies, 4 runs (8 atoms, 75 k-points, bands at 3 k-points): 66 s to 1.8 min each on 16 vCPUs (AMD EPYC), summing to 5.3 min.", "Our DFT code, r²SCAN DFPT permittivity and Born charges with their ground state (8 atoms, 4×4×4 k-mesh): 3.0 min on 16 vCPUs (AMD EPYC).", "Our DFT code, r²SCAN DFPT Γ-point phonons with their ground state (8 atoms, 4×4×4 k-mesh): 11 min on 16 vCPUs (AMD EPYC).", "pydefect, finite-size charge corrections, 143 runs: 2 to 6 s each on 4 vCPUs, summing to 5.7 min.", "Its runs, timed or not, include those on the perfect crystal, and any on an element, but not those behind its hull of competing phases."]}}